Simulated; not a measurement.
{"formula": "ScRu2Be2", "space_group": "P4/mbm", "property": "relaxed structure and formation energy", "method": {"name": "r²SCAN", "program": "dft", "known_error": "On alloys and other crystals with few anions or none in our tests, it missed measured formation enthalpies by 0.05 eV per atom and volumes by 1.5% on average. Its competing phases and elements may have used any of our builds. Put on one zero, their energies agreed within 0.13 meV per atom in nine of ten, but about one magnetic run in fifty ended in another state."}, "notes": ["A learned potential took the relaxation's first steps, and DFT finished it. No distortion of lower symmetry was looked for, except any that an order of spins or orbitals brings, so the crystal may be unstable against one.", "The hull is built from a list of measured and predicted phases of these elements, in the same method. Most of those were relaxed by a learned potential and then loosely by DFT, which in a few left the potential's cell as it was.", "In our tests the cohesive energies of 22 transition metals missed by 0.4 eV per atom on average, and a compound carries its elements' errors in proportion.", "The formation energy is relative to hcp Sc (ferromagnetic in r²SCAN, unlike the real metal; the moments lower that metal by about 40 meV per Sc atom), hcp Ru and hcp Be.", "Our list of phases has no other structure of this formula, so none was compared.", "Its gap is called direct or indirect in the zone of the magnetic cell, which is twice as large as the crystal's primitive cell and folds its bands.", "The calculation leaves out spin–orbit coupling, which is strong on Ru, and can change or remove the moments, and with them the order and any gap.", "r²SCAN can choose the wrong magnetic order, or give one to a crystal that really has none."], "caution": "Some of these results are doubtful; see the notes after them.", "structure": {"cell": {"a": 6.318, "c": 3.082}, "sites": [["Sc", "2a", 0, 0, 0], ["Ru", "4h", 0.1702, 0.6702, 0.5], ["Be", "4g", 0.384, 0.884, 0]], "relaxed_in": "r²SCAN", "before_relaxation": {"source": "a calculated one from the Open Quantum Materials Database", "space_group": "P4/mbm", "cell": {"a": 6.348, "c": 3.087}, "sites": [["Sc", "2a", 0, 0, 0], ["Ru", "4h", 0.1705, 0.6705, 0.5], ["Be", "4g", 0.3842, 0.8842, 0]]}}, "values": {"formation_energy_eV_per_atom": -0.48, "energy_above_hull_meV_per_atom": 2, "cohesive_energy_eV_per_atom": 5.32, "band_gap_eV": 0.07, "gap_is_direct": false, "least_direct_gap_eV": 0.1, "density_g_per_cm3": 7.16, "volume_Å3_per_atom": 12.3, "magnetic_order": "antiferromagnetic", "kind_of_order_is_decided_in_this_method": true, "net_moment_μB_per_formula_unit": 0.0, "dimensions_of_bonding": 3, "is_polar": false, "nearest_neighbours_Å": {"Be–Be": 2.07, "Ru–Be": 2.4, "Sc–Be": 2.53}, "neighbours": {"Sc": "4 Be at 2.53 Å, 8 Ru at 2.81 Å and 2 Sc at 3.08 Å", "Ru": "6 Be (4 at 2.40 and 2 at 2.45 Å), 4 Sc at 2.81 Å and 3 Ru (1 at 3.04 and 2 at 3.08 Å)", "Be": "1 Be at 2.07 Å, 6 Ru (4 at 2.40 and 2 at 2.45 Å) and 2 Sc at 2.53 Å"}, "lowest_mixture_of_other_formulas": [{"formula": "RuBe2", "space_group": "P-62m", "share_of_atoms": 0.6, "formation_energy_eV_per_atom": -0.432, "structure_is_from": "our own calculations"}, {"formula": "ScRu", "space_group": "Pm-3m", "share_of_atoms": 0.4, "formation_energy_eV_per_atom": -0.559, "structure_is_from": "the Materials Project"}], "energy_above_that_mixture_meV_per_atom": 2}, "notes_on_the_results": {"notes": ["The relaxed crystal is itself among the listed phases, one from OQMD.", "Calculated moments can open a gap as narrow as this crystal's in one that is really a metal, as r²SCAN's do in TaSe₂, though a real gap may also be wider."]}, "run_times": {"relaxation_and_ground_state": ["The learned potential PET-MAD, first guess at the structure, which DFT may not use (10 atoms): 16 s on 4 vCPUs (AMD EPYC).", "r²SCAN single point, 9 runs (10 atoms): from 7 s (350 k-points, light settings) to 35 s (350 k-points, spin-polarised, light settings) on 4 vCPUs (Intel Xeon), summing to 3.0 min.", "r²SCAN single point, 6 runs (spin-polarised): from 11 s (20 atoms, 200 k-points, light settings) to 46 s (40 atoms, 112 k-points, light settings) on 16 vCPUs, summing to 1.9 min.", "r²SCAN relaxation (10 atoms, 300 k-points, spin-polarised, 6 steps): 10 s on 16 vCPUs (Intel Xeon).", "r²SCAN single point, 2 runs (10 atoms, 350 k-points, spin-polarised, light settings): 1.8 to 3.3 min each on 4 vCPUs (Intel Xeon).", "r²SCAN single point, 3 runs (20 atoms, spin-polarised, light settings): from 30 s (224 k-points) to 1.8 min (200 k-points) on 16 vCPUs (Intel Xeon), summing to 3.1 min.", "r²SCAN single point with band energies, 3 runs (20 atoms, 360 k-points, spin-polarised): from 15 s (bands at 41 k-points) to 63 s (bands at 102 k-points) on 16 vCPUs, summing to 1.7 min.", "Together these used 2.4 vCPU-hours."]}}